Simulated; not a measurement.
{"formula": "Sr3Pt2Ga9", "space_group": "Immm", "property": "electric field gradients and quadrupole couplings", "method": {"name": "r²SCAN", "program": "dft", "known_error": "These runs use's own PAW data, which differ from the ground state's."}, "notes": ["The gradients are for atoms at rest. Vzz is the tensor's principal value of largest size. A coupling is the size of eQVzz/h, for the isotope's tabulated quadrupole moment Q (Stone, IAEA, INDC(NDS)-0833, 2021). A site's number counts its element's sites in the structure's order.", "Spin–orbit coupling is left out, which can move the gradients at and beside Pt. In our tests it moved some heavy elements' by next to nothing, and Bi's in Bi₂Se₃ by over half.", "We haven't compared a gradient at Pt with measurement, so the known error doesn't cover it."], "caution": "Some of these results are doubtful; see the notes after them.", "structure": {"cell": {"a": 4.36, "b": 10.313, "c": 12.673}, "sites": [["Sr", "2a", 0, 0, 0], ["Sr", "4i", 0, 0, 0.3184], ["Pt", "4h", 0, 0.2369, 0.5], ["Ga", "2d", 0.5, 0, 0.5], ["Ga", "8l", 0, 0.2809, 0.1213], ["Ga", "8l", 0, 0.3613, 0.3268]], "relaxed_in": "r²SCAN", "starting_structure": "a calculated one from the Alexandria database"}, "values": {"sites": {"Sr1": {"Vzz_1e21_V_per_m2": -3.4, "asymmetry": 0.11, "isotope": "87Sr", "quadrupole_coupling_size_MHz": 25.1, "highest_NQR_line_MHz": 4.18}, "Sr2": {"Vzz_1e21_V_per_m2": 2.08, "asymmetry": 0.51, "isotope": "87Sr", "quadrupole_coupling_size_MHz": 15.4, "highest_NQR_line_MHz": 2.51}, "Pt": {"Vzz_1e21_V_per_m2": 13.3, "asymmetry": 0.24, "Vzz_axis": "along b"}, "Ga1": {"Vzz_1e21_V_per_m2": -6.68, "asymmetry": 0.47, "isotope": "69Ga", "quadrupole_coupling_size_MHz": 27.6, "highest_NQR_line_MHz": 14.3}, "Ga2": {"Vzz_1e21_V_per_m2": 3.29, "asymmetry": 0.96, "isotope": "69Ga", "quadrupole_coupling_size_MHz": 13.6, "highest_NQR_line_MHz": 7.76}, "Ga3": {"Vzz_1e21_V_per_m2": -6.58, "asymmetry": 0.49, "isotope": "69Ga", "quadrupole_coupling_size_MHz": 27.2, "highest_NQR_line_MHz": 14.1}}}, "ground_state": {"method": "r²SCAN", "program": "dft", "energy_above_hull_meV_per_atom": 91, "magnetic_order": "none"}, "notes_on_the_results": {"notes": ["By Löwdin's projections in the DFT code, Pt's d orbitals hold 9.00 electrons, and dxy + dx²−y² − (dxz + dyz)/2 − dz² is −0.14, with z along the axis of Vzz. These counts move charge from anions to cations, so they compare only between sites with like neighbours, and to about 0.03 electron. A positive imbalance makes Vzz more positive, but uneven p orbitals, which aren't counted, often outweigh it.", "The gradient at Pt is what is left of large parts that cancel.", "At Sr1, Sr2, Ga1, Ga2 and Ga3, a coarser mesh of k-points may change the gradient by up to a quarter, or by 0.04 × 10²¹ V/m² where it is small.", "Where the asymmetry is near 1, Vzz's sign and axis say little."]}, "run_times": {"this_property": ["r²SCAN single point with electric field gradients (14 atoms, 675 k-points): 78 s on 4 vCPUs (Intel Xeon).", "r²SCAN single point with electric field gradients on a coarser k-mesh as a check (14 atoms, 324 k-points): 20 s on 4 vCPUs (AMD EPYC).", "r²SCAN single point (14 atoms, 324 k-points): 9 s on 16 vCPUs (AMD EPYC).", "Together these used 8.9 vCPU-minutes."]}}